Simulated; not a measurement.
{"material": "amorphous SiO₂/largely crystalline HfO₂ with an oxide layer of 75% Mg and 25% Li", "family": "dipole layers between amorphous silica and largely crystalline hafnia", "design": {"dopant": "Mg", "codopant": "Li", "share": 25}, "added_cations_1e14_per_cm2": {"Li": 1.81, "Mg": 5.44}, "method": "Learned potentials made this structure. NEP89 quenched the two films, and PET-MAD relaxed them, and then, with every mass set to 25 u, melted the middle of the stack at 5000 K, held it at 3200 K for 4.5 ps, cooled it to 1400 K in 9 ps and then to 100 K, and relaxed it. r²SCAN at 500 eV (PAW, Γ point, dipole correction) then relaxed it for up to 12 steps, towards 0.12 eV/Å. Atoms tagged 0 stayed where the potentials put them, and those tagged 2 moved as one body. The undoped stacks' and crystalline oxides' values were calculated beforehand in the DFT code, with the same PAW files. A threshold shift is the vacuum step of a blank, which is the same stack with a layer of HfO₂, less this stack's.", "check_against_measurements": "This method missed its check: for six elements, differences between mean shifts were 0.32 V off, where 0.25 was allowed and predicting no change gives 0.44. That supports a large change's direction, and not its size. The other quantities are unchecked. No measured shift was compared for Li.", "limits": "There is no silicon channel, gate metal or fixed charge, and the layer was put at the interface by hand. The potentials have no explicit long-range electrostatics. PET-MAD's energies favour large dipoles more than r²SCAN's do, so it probably exaggerates differences between layers. The slab's free faces can set its gap. The melt's height is fixed by an assumed volume for each oxide, which the added thickness mostly repeats.", "note": "This is one small glass. Its step scatters from glass to glass by 0.6 to 1.2 V, depending on the layer, so only the mean of many is a prediction. A state's shares are as the DFT code divides it among the atoms, and another division would give other shares.", "zero_of_the_shifts": "The blank only adds HfO₂ to HfO₂, which should shift nothing, yet its vacuum step lies 0.26 ± 0.05 V from that of the stack with no layer, for an unknown cause. So the zero of these shifts is unsure by about that much, and those from the blank were mostly more negative than the measured ones.", "threshold_shift_of_all_cells_V": {"mean": -0.521, "standard_error": 0.086, "cells": 126, "mean_from_the_stack_with_no_layer": -0.262}, "r2SCAN": {"vacuum_step_hafnia_less_silica_eV": 0.209, "slab_gap_eV": 3.541, "highest_filled_state_shares": {"O": 0.93, "Si": 0.0, "Hf": 0.04, "Mg": 0.02, "Li": 0.0}, "lowest_empty_state_shares": {"O": 0.67, "Si": 0.26, "Hf": 0.01, "Mg": 0.06, "Li": 0.0}, "threshold_shift_V": -1.71, "largest_force_left_eV_per_angstrom": 0.158, "dopants": {"Li": {"effective_coordination_number": 3.83, "oxygen_bond_angstrom": 2.012, "share_of_its_oxygens_on_Si": 0.44, "share_of_its_oxygens_on_Hf": 0.78}, "Mg": {"effective_coordination_number": 3.83, "oxygen_bond_angstrom": 1.974, "share_of_its_oxygens_on_Si": 0.43, "share_of_its_oxygens_on_Hf": 0.78}}, "Si_O_Si_bridges": 40, "oxygens_on_one_Si": 16, "O_O_bonds": 0}, "structure_from_the_learned_potentials": {"cell_angstrom": [10.5, 10.5, 28.0], "elements": "O Si O O O O Si O O O Si O O O Si O O Si O Si O Si O O O Si O Si Si O Si Si O O O O Si O O O O O Si O O O O O Si Si Si Si O O O O O O O O Si O O Si Si Si O O Si O Si O O Hf O Hf Hf Hf Hf O Hf O Hf Hf O O Hf O Hf O Hf O Hf O O Hf O O O Hf O Hf O O O O O O O O O O Hf O O O O O O O O O O O Hf Hf Hf O Hf O O Hf O O O O Hf O Hf O Hf O O O O O Mg Mg O Mg Mg Mg O Li O O Li Mg O", "tags": "010100001001101001000101011101000010001111011110110101011011111010010011112211221221121212112222111112212221122121222111122212211112121112222121111111111111111", "positions_angstrom": [[2.121, 7.28, 5.272], [6.164, 8.437, 10.008], [10.264, 1.556, 8.007], [6.259, 7.429, 16.561], [2.691, 8.242, 7.761], [8.355, 8.876, 6.826], [4.831, 10.38, 6.155], [0.05, 10.174, 6.046], [3.505, 1.87, 14.959], [6.27, 8.581, 8.394], [0.687, 0.964, 6.783], [4.196, 0.024, 12.471], [1.062, 2.41, 10.15], [10.127, 7.461, 5.643], [1.913, 6.353, 11.271], [0.096, 8.623, 8.059], [5.405, 4.219, 6.422], [6.033, 5.365, 10.104], [1.073, 3.748, 7.612], [0.381, 2.865, 8.766], [3.674, 9.359, 5.577], [7.194, 5.219, 13.719], [3.021, 3.514, 5.748], [7.322, 9.223, 10.957], [0.8, 4.905, 5.288], [6.141, 8.788, 15.662], [7.7, 5.436, 15.22], [7.388, 0.509, 11.051], [0.868, 6.426, 5.855], [9.339, 6.258, 10.255], [1.425, 3.586, 6.036], [3.498, 0.993, 8.378], [4.831, 1.484, 5.681], [4.603, 10.494, 7.748], [7.117, 3.57, 13.435], [6.742, 6.724, 6.664], [9.913, 8.779, 6.596], [4.023, 2.496, 7.98], [3.345, 0.705, 9.947], [1.807, 4.758, 10.991], [7.5, 1.047, 12.56], [8.267, 5.979, 12.764], [6.857, 8.356, 6.908], [4.949, 4.764, 11.136], [3.4, 6.644, 12.018], [9.623, 3.827, 9.099], [10.105, 8.96, 10.748], [1.055, 6.288, 7.474], [4.378, 5.328, 12.572], [0.801, 7.912, 13.568], [1.317, 7.613, 8.364], [7.361, 2.013, 13.876], [0.813, 2.128, 5.633], [8.64, 1.869, 14.866], [2.126, 0.716, 7.526], [5.881, 0.836, 10.515], [1.381, 2.707, 12.787], [6.137, 9.443, 5.912], [6.452, 6.921, 10.495], [1.695, 7.199, 9.896], [4.499, 0.088, 10.931], [9.871, 3.996, 11.601], [2.014, 8.833, 13.255], [5.452, 5.758, 7.035], [9.013, 4.685, 10.33], [3.242, 7.932, 6.244], [4.287, 6.706, 6.428], [4.726, 8.98, 10.516], [4.372, 2.923, 6.437], [5.309, 5.519, 8.642], [0.935, 3.444, 11.478], [0.732, 7.318, 15.075], [2.458, 4.719, 16.859], [7.658, 5.814, 17.232], [2.483, 3.405, 20.707], [4.234, 4.82, 21.193], [8.978, 7.722, 11.605], [9.644, 3.354, 18.656], [4.233, 10.067, 21.206], [5.988, 5.932, 20.913], [5.915, 8.553, 18.56], [9.482, 3.402, 20.711], [0.733, 4.817, 21.193], [2.542, 8.703, 18.556], [0.705, 4.627, 19.077], [2.483, 0.68, 20.91], [9.313, 8.571, 18.544], [4.232, 8.693, 22.678], [0.697, 0.673, 17.258], [7.729, 3.444, 22.666], [2.233, 3.188, 14.583], [5.876, 4.787, 17.222], [9.484, 2.151, 22.295], [2.482, 8.654, 20.723], [4.23, 3.448, 22.664], [0.734, 10.065, 21.206], [7.792, 4.37, 18.988], [7.586, 7.247, 18.769], [6.314, 1.294, 14.882], [0.64, 5.9, 16.555], [4.034, 2.297, 18.216], [7.735, 4.817, 21.196], [0.733, 6.252, 22.724], [7.777, 9.804, 18.96], [4.234, 1.008, 22.723], [5.98, 3.407, 20.709], [5.981, 8.655, 20.723], [3.462, 4.46, 13.506], [0.971, 2.1, 18.664], [0.734, 1.007, 22.725], [0.736, 3.446, 22.664], [9.738, 8.42, 13.419], [2.484, 7.398, 22.302], [4.123, 4.684, 19.138], [7.739, 6.251, 22.727], [9.483, 0.674, 20.915], [5.985, 0.68, 20.913], [1.384, 7.242, 17.879], [9.514, 4.586, 17.04], [9.598, 9.849, 16.838], [0.596, 9.698, 19.065], [9.485, 5.93, 20.909], [9.482, 8.651, 20.722], [4.233, 6.253, 22.722], [5.776, 3.305, 18.551], [7.732, 10.065, 21.208], [5.984, 2.155, 22.294], [9.34, 7.158, 16.951], [2.494, 3.492, 18.563], [7.604, 9.311, 15.211], [6.736, 1.84, 17.728], [2.484, 2.156, 22.292], [4.32, 9.839, 19.154], [2.482, 5.932, 20.908], [2.404, 10.126, 17.17], [0.978, 2.02, 15.82], [7.727, 0.706, 16.485], [7.734, 1.006, 22.728], [9.485, 7.398, 22.302], [0.734, 8.693, 22.678], [5.985, 7.4, 22.304], [4.197, 7.492, 18.242], [7.729, 8.692, 22.68], [5.872, 9.885, 16.909], [0.732, 6.691, 12.374], [8.547, 0.971, 10.118], [4.172, 5.755, 17.432], [10.089, 0.014, 9.742], [7.387, 4.487, 10.199], [3.849, 8.584, 12.984], [9.334, 8.424, 15.394], [4.607, 0.51, 14.341], [9.29, 1.844, 17.373], [10.047, 5.205, 13.346], [5.692, 5.865, 13.376], [0.523, 4.578, 14.888], [4.231, 0.55, 17.593], [9.862, 3.135, 15.632], [4.979, 8.954, 14.561]]}, "structure_after_r2SCAN": {"cell_angstrom": [10.5, 10.5, 28.0], "elements": "O Si O O O O Si O O O Si O O O Si O O Si O Si O Si O O O Si O Si Si O Si Si O O O O Si O O O O O Si O O O O O Si Si Si Si O O O O O O O O Si O O Si Si Si O O Si O Si O O Hf O Hf Hf Hf Hf O Hf O Hf Hf O O Hf O Hf O Hf O Hf O O Hf O O O Hf O Hf O O O O O O O O O O Hf O O O O O O O O O O O Hf Hf Hf O Hf O O Hf O O O O Hf O Hf O Hf O O O O O Mg Mg O Mg Mg Mg O Li O O Li Mg O", "tags": "010100001001101001000101011101000010001111011110110101011011111010010011112211221221121212112222111112212221122121222111122212211112121112222121111111111111111", "positions_angstrom": [[2.121, 7.28, 5.272], [6.072, 8.478, 9.992], [10.264, 1.556, 8.007], [5.982, 7.623, 16.415], [2.691, 8.242, 7.761], [8.355, 8.876, 6.826], [4.831, 10.38, 6.155], [0.05, 10.174, 6.046], [3.281, 1.913, 15.145], [6.27, 8.581, 8.394], [0.687, 0.964, 6.783], [3.959, 0.088, 12.389], [0.942, 2.385, 10.202], [10.127, 7.461, 5.643], [1.749, 6.373, 11.268], [0.096, 8.623, 8.059], [5.405, 4.219, 6.422], [5.982, 5.402, 10.12], [1.073, 3.748, 7.612], [0.381, 2.865, 8.766], [3.674, 9.359, 5.577], [7.023, 5.434, 13.604], [3.021, 3.514, 5.748], [7.204, 9.32, 10.897], [0.8, 4.905, 5.288], [5.83, 8.92, 15.462], [7.503, 5.823, 15.069], [7.251, 0.606, 10.894], [0.868, 6.426, 5.855], [9.272, 6.281, 10.125], [1.425, 3.586, 6.036], [3.498, 0.993, 8.378], [4.831, 1.484, 5.681], [4.603, 10.494, 7.748], [6.936, 3.783, 13.364], [6.742, 6.724, 6.664], [9.913, 8.779, 6.596], [4.023, 2.496, 7.98], [3.202, 0.695, 9.91], [1.662, 4.781, 10.978], [7.377, 1.304, 12.326], [8.1, 6.096, 12.59], [6.857, 8.356, 6.908], [4.849, 4.843, 11.126], [3.212, 6.682, 12.02], [9.601, 3.827, 9.064], [10.005, 9.046, 10.622], [1.055, 6.288, 7.474], [4.226, 5.396, 12.555], [0.507, 8.0, 13.489], [1.317, 7.613, 8.364], [7.118, 2.183, 13.676], [0.813, 2.128, 5.633], [8.359, 1.952, 14.686], [2.126, 0.716, 7.526], [5.715, 0.866, 10.403], [1.259, 2.77, 12.832], [6.137, 9.443, 5.912], [6.397, 6.973, 10.486], [1.649, 7.226, 9.896], [4.367, 0.104, 10.884], [9.746, 4.032, 11.573], [1.744, 8.904, 13.224], [5.452, 5.758, 7.035], [8.952, 4.712, 10.262], [3.242, 7.932, 6.244], [4.287, 6.706, 6.428], [4.619, 8.996, 10.48], [4.372, 2.923, 6.437], [5.309, 5.519, 8.642], [0.81, 3.471, 11.516], [0.294, 7.357, 14.949], [2.13, 4.535, 16.549], [7.242, 5.95, 17.104], [2.047, 3.528, 20.463], [3.797, 4.942, 20.949], [8.845, 7.804, 11.424], [9.217, 3.422, 18.418], [3.797, 10.189, 20.962], [5.551, 6.054, 20.669], [5.533, 8.748, 18.347], [9.046, 3.524, 20.467], [0.297, 4.939, 20.949], [2.23, 8.769, 18.309], [0.294, 4.739, 18.744], [2.047, 0.802, 20.666], [8.853, 8.714, 18.364], [3.796, 8.815, 22.434], [0.284, 0.7, 17.081], [7.293, 3.566, 22.422], [2.074, 3.29, 14.702], [5.424, 5.016, 17.007], [9.048, 2.273, 22.051], [2.046, 8.776, 20.479], [3.793, 3.57, 22.42], [0.298, 10.187, 20.962], [7.368, 4.508, 18.763], [7.189, 7.401, 18.607], [6.009, 1.435, 14.564], [0.274, 5.892, 16.42], [3.676, 2.344, 18.109], [7.299, 4.94, 20.952], [0.296, 6.374, 22.48], [7.349, 9.998, 18.734], [3.798, 1.131, 22.479], [5.544, 3.529, 20.465], [5.544, 8.777, 20.479], [3.358, 4.48, 13.489], [0.542, 2.133, 18.504], [0.298, 1.13, 22.481], [0.3, 3.568, 22.42], [9.473, 8.54, 13.242], [2.047, 7.521, 22.058], [3.649, 4.78, 18.891], [7.302, 6.373, 22.482], [9.047, 0.796, 20.671], [5.549, 0.802, 20.668], [1.571, 7.084, 17.403], [9.068, 4.585, 16.788], [9.177, 9.9, 16.615], [0.217, 9.677, 18.795], [9.048, 6.052, 20.664], [9.045, 8.773, 20.478], [3.797, 6.375, 22.478], [5.356, 3.478, 18.297], [7.296, 10.187, 20.964], [5.547, 2.278, 22.05], [9.121, 7.199, 16.954], [2.099, 3.468, 18.362], [7.269, 9.414, 14.937], [6.363, 2.126, 17.346], [2.048, 2.278, 22.048], [3.879, 9.981, 18.88], [2.046, 6.054, 20.664], [1.995, 10.162, 16.912], [0.663, 2.08, 15.691], [7.357, 0.836, 16.26], [7.297, 1.128, 22.484], [9.049, 7.52, 22.058], [0.297, 8.815, 22.434], [5.549, 7.523, 22.06], [3.942, 7.597, 18.155], [7.292, 8.814, 22.436], [5.53, 10.077, 16.644], [0.524, 6.759, 12.298], [8.391, 1.008, 9.914], [3.564, 5.934, 17.28], [10.093, 0.252, 9.888], [7.323, 4.506, 10.175], [3.561, 8.641, 12.892], [8.931, 8.395, 15.227], [4.285, 0.61, 14.255], [8.909, 1.85, 17.217], [9.837, 5.32, 13.214], [5.514, 6.055, 13.296], [0.24, 4.665, 14.737], [3.721, 0.731, 17.174], [9.59, 3.2, 15.405], [4.624, 9.033, 14.426]]}, "run_times": ["melt and quench of 2 cells with the learned potential PET-MAD, 64 runs (159 atoms): 2,486 to 4,878 s each on 4 vCPUs (AMD EPYC, Intel Xeon).", "r²SCAN relaxation, 127 runs (159 atoms): 87 to 1,360 s each on 16 vCPUs (AMD EPYC, Intel Xeon).", "HSE06 single point, 4 runs (159 atoms): 569 to 758 s each on 16 vCPUs (Intel Xeon)."]}